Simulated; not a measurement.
{"formula": "TiTe2", "space_group": "P-3m1", "property": "optical response and colour of a metal", "method": {"name": "r²SCAN+rVV10", "program": "dft", "known_error": "In our tests on 21 metals, its reflectance near 633 nm missed the measured one by 4 percentage points in the median, but by 19 to 28 in copper, TiN and AuAl₂, and in an earlier test by 38 in VN."}, "notes": ["The spectrum is that of independent particles, without local fields or spin–orbit coupling. The free electrons' damping isn't calculated, but taken as 0.1 eV. The transitions between bands are smeared by 0.1 eV, and their lifetimes, which would smooth peaks and dips, are left out.", "A reflectance is a flat surface's at normal incidence, and the colour is that of its mirror reflection in daylight. They and ε are means over polarisations. The film is free-standing and has that mean ε, and the sunlight is AM1.5G. The sphere is far smaller than the wavelength, and a value for a range is a mean over photon energy. The dip is the lowest clear local minimum from 390 to 750 nm, and its place is only rough.", "Local fields would change ε most for light polarised perpendicular to its layers.", "The lowest plasmon is taken as the first energy at which ε₁ rises through zero with an ε₂ under 2, or under 5 if that zero is sharp. The strongest peak of energy loss can lie far higher. Over 8 eV ε₁ often grazes zero, so the plasmon can be many eV wide, and another zero could have counted. Its energy hasn't been tested against measurement."], "caution": "The crystal's structure or ground state is in some doubt; see the notes after the results.", "structure": {"cell": {"a": 3.78, "c": 6.622}, "sites": [["Ti", "1a", 0, 0, 0], ["Te", "2d", "1/3", "2/3", 0.2564]], "relaxed_in": "r²SCAN+rVV10", "starting_structure": "a measured one from the Crystallography Open Database"}, "values": {"unscreened_plasma_energy_of_free_electrons_eV": 2.75, "least_unscreened_plasma_energy_over_polarisations_eV": 1.92, "polarisation_of_plasmon_and_onset": "across c", "lowest_plasmon_eV": 17.73, "interband_onset_eV": null, "reflectance_percent": {"450 nm": 37, "550 nm": 36, "633 nm": 33, "650 nm": 35}, "permittivity_at_633_nm": {"ε1": 4.4, "ε2": 7.1}, "dip_in_reflectance": {"wavelength_nm": 620, "reflectance_percent": 32}, "interband_ε2": {"0.5 eV": 11, "0.75 eV": 25, "1 eV": 24, "1.25 eV": 25, "1.5 eV": 13, "2 eV": 7.1, "3 eV": 13, "5 eV": 6.0}, "colour_CIELAB": {"L*": 66, "a*": -1, "b*": -3, "C*": 3}, "sunlight_absorbed_by_an_opaque_piece_percent": 55, "daylight_through_a_10_nm_film_percent": 44, "width_of_hyperbolic_range_eV": 0.0, "absorption_of_a_small_sphere_in_water_um2_per_um3": {"400 to 700 nm": 15, "700 to 1350 nm": 6.5}, "mean_interband_ε2_from_800_to_2500_nm": 22}, "ground_state": {"method": "r²SCAN+rVV10", "program": "dft", "energy_above_hull_meV_per_atom": 0, "magnetic_order": "none"}, "notes_on_the_results": {"notes": ["The free electrons' plasma energy is 2.75 eV (3.1 across c and 1.9 along c). The plasmon is given for light polarised across c, where the crystal conducts best. That polarisation's ε₁ first rises through zero at 0.48 eV, but with an ε₂ of 17 that is too damped to count as a plasmon. The lowest zero that is sharp, or has little loss, is the plasmon at 17.73 eV.", "Up to 8 eV, the mean ε₂ of the transitions between bands has local peaks of 25 at 0.9 eV and 13 at 3.2 eV. For light polarised across c, the ε₂ of the transitions between bands is already over 1 at 0.3 eV, the lowest energy that is looked at, so no onset is given. A clear window, in which it stays under 1 just above the plasmon, is looked for only where the plasmon lies under 5 eV.", "Between 0.5 and 5 eV, a small sphere of it in water absorbs with its most prominent peak at 1.84 eV, where its cross-section for each volume is 18 μm² per μm³ and ε is −1.3 + 7.7i for the polarisation that absorbs most. By 5 eV that cross-section has risen further, to 80. The sphere's plasmon needs ε₁ near −3.5 and a small ε₂.", "From 1.22 eV to 1.89 eV, ε₁ is negative for one polarisation and positive for another, and that is the widest of several such stretches. But to count as hyperbolic it has to be larger in size than ε₂ in both, and no such range is 0.05 eV wide. Within that stretch it comes nearest at 1.52 eV, where ε is −10 + 15i across c and 9.9 + 7.6i along c.", "The remaining notes are on the crystal's structure and ground state.", "Only estimates put some other structures of this formula higher, so one may still be lower. They rest on stored DFT results in the DFT code's r²SCAN, shifted by a fit to the scale of the DFT code's r²SCAN+rVV10. Only the shift depends on structures that a learned potential relaxed."]}, "run_times": {"this_property": ["r²SCAN+rVV10 single point with independent-particle optics (3 atoms, 972 k-points, 29 empty bands): 3.9 min on 4 vCPUs (AMD EPYC)."]}}